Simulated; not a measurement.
{"series": "Ions by the loss of X from Ga(AsH3)X3, in the gas", "what_changes": "the ligand X", "about": "These values are gathered from the members' own records, and the series may have further members that aren't given here. A pair of members is compared in the methods that have both. The methods disagree on it if two put it in opposite orders, each by more than any stated margin, and it's otherwise too close to tell if one is within that margin. Signs are counted likewise. A percentage is null where the mean size is within the margin. Agreement between methods doesn't show that they're right.", "quantities": [{"quantity": "the threshold at 0 K of dissociative attachment, with the electron on what is lost, in eV"}, {"quantity": "the threshold at 0 K of dissociative ionisation, in eV", "methods_and_checks": ["A threshold is the least energy that an electron has to bring for the parts at rest, with no barrier or resonance calculated, and a negative one means that the step gives out energy. Single points in PySCF, in a triple-zeta basis with diffuse functions (quadruple zeta for CCSD(T)), on ωB97X-D3(BJ) structures, with a shared spin–orbit shift and, unless the value is vertical, zero-point energy. A member may never have been made. Each ion has the lowest form that any start reached. Other isomers weren't searched for, and may lie lower. The check that follows covers only the members that are marked as within it. On 16 measured thresholds of dissociative ionisation (of halomethanes, three hydrides and three carbonyls), ωB97M-V is off by a mean of 0.25 eV (2.1%), which passes the limit of 3% that was set beforehand, as do its trends."], "members": [{"member": "e⁻ + GaH3(AsH3) → GaH2(AsH3)⁺ + H + 2 e⁻ (X = H)", "ωB97M-V": 9.37, "PBE0-D3(BJ)": 9.28, "r²SCAN-D4": 9.42, "B2GP-PLYP-D3(BJ)": 9.26, "CCSD(T)": 9.41}, {"member": "e⁻ + GaMe3(AsH3) → GaMe2(AsH3)⁺ + CH3 + 2 e⁻ (X = Me)", "ωB97M-V": 8.51, "PBE0-D3(BJ)": 8.39, "r²SCAN-D4": 8.32, "B2GP-PLYP-D3(BJ)": 8.42, "CCSD(T)": 8.55}, {"member": "e⁻ + GaCl3(AsH3) → GaCl2(AsH3)⁺ + Cl + 2 e⁻ (X = Cl)", "ωB97M-V": 11.07, "PBE0-D3(BJ)": 11.02, "r²SCAN-D4": 11.1, "B2GP-PLYP-D3(BJ)": 11.02, "CCSD(T)": 11.06}], "agreement": {"margin": 0.05, "all methods": {"on_each_member's_sign": {"agree": 3, "disagree": 0}, "on_each_pair's_order": {"agree": 3, "disagree": 0}}, "PBE0-D3(BJ) against ωB97M-V": {"on_each_member's_sign": {"agree": 3, "disagree": 0}, "on_each_pair's_order": {"agree": 3, "disagree": 0}, "mean_difference": -0.0867, "mean_absolute_difference_as_percent_of_the_mean_size": 0.9, "mean_absolute_difference_in_changes_between_members_as_percent_of_their_mean_size": 2.7}, "r²SCAN-D4 against ωB97M-V": {"on_each_member's_sign": {"agree": 3, "disagree": 0}, "on_each_pair's_order": {"agree": 3, "disagree": 0}, "mean_difference": -0.0367, "mean_absolute_difference_as_percent_of_the_mean_size": 0.9, "mean_absolute_difference_in_changes_between_members_as_percent_of_their_mean_size": 9.4}, "B2GP-PLYP-D3(BJ) against ωB97M-V": {"on_each_member's_sign": {"agree": 3, "disagree": 0}, "on_each_pair's_order": {"agree": 3, "disagree": 0}, "mean_difference": -0.0833, "mean_absolute_difference_as_percent_of_the_mean_size": 0.9, "mean_absolute_difference_in_changes_between_members_as_percent_of_their_mean_size": 2.3}, "CCSD(T) against ωB97M-V": {"on_each_member's_sign": {"agree": 3, "disagree": 0}, "on_each_pair's_order": {"agree": 3, "disagree": 0}, "mean_difference": 0.0233, "mean_absolute_difference_as_percent_of_the_mean_size": 0.3, "mean_absolute_difference_in_changes_between_members_as_percent_of_their_mean_size": 2.0}}}, {"quantity": "the threshold at 0 K of dissociative attachment, with the electron on what remains, in eV"}]}